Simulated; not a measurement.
{"formula": "Ti9Nb4Al11", "space_group": "Cmmm", "property": "electric field gradients and quadrupole couplings", "method": {"name": "r²SCAN", "program": "dft", "known_error": "In our tests on 74 crystals, none a known magnet or with a U, 83 quadrupole couplings lay typically 10% from the measured ones, but small ones can be far off, and in four salts with nearly degenerate d orbitals Fe's Mössbauer splittings were mostly 1.6 to 3 times too large."}, "notes": ["The gradients are for atoms at rest. Vzz is the tensor's principal value of largest size. A coupling is the size of eQVzz/h, for the isotope's tabulated quadrupole moment Q (Stone, IAEA, INDC(NDS)-0833, 2021). A site's number counts its element's sites in the structure's order.", "The gradients are those of the magnetic state, whose order, uneven filling of the orbitals or slight distortion can give a site a gradient or an asymmetry that the structure's symmetry forbids. Where it makes a site's atoms differ, the largest is given. An NQR line leaves out the hyperfine field of that order, which would split it.", "The remaining notes are on the crystal's structure and ground state.", "r²SCAN can give a metal moments that are too large, or that the real one lacks, and can choose the wrong order."], "caution": "Some of these results are doubtful; see the notes after them.", "values": {"sites": {"Ti1": {"Vzz_1e21_V_per_m2": 3.03, "asymmetry": 0.23, "isotope": "49Ti", "quadrupole_coupling_size_MHz": 18.1, "highest_NQR_line_MHz": 3.86}, "Ti2": {"Vzz_1e21_V_per_m2": 2.41, "asymmetry": 0.13, "isotope": "49Ti", "quadrupole_coupling_size_MHz": 14.4, "highest_NQR_line_MHz": 3.08}, "Ti3": {"Vzz_1e21_V_per_m2": -2.02, "asymmetry": 0.67, "isotope": "49Ti", "quadrupole_coupling_size_MHz": 12.1, "highest_NQR_line_MHz": 2.46}, "Nb": {"Vzz_1e21_V_per_m2": 1.4, "asymmetry": 0.93, "isotope": "93Nb", "quadrupole_coupling_size_MHz": 10.8, "highest_NQR_line_MHz": 1.67}, "Al1": {"Vzz_1e21_V_per_m2": -2.46, "asymmetry": 0.17, "Vzz_axis": "along b", "isotope": "27Al", "quadrupole_coupling_size_MHz": 8.73, "highest_NQR_line_MHz": 2.6}, "Al2": {"Vzz_1e21_V_per_m2": -1.66, "asymmetry": 0.4, "Vzz_axis": "along b", "isotope": "27Al", "quadrupole_coupling_size_MHz": 5.87, "highest_NQR_line_MHz": 1.71}, "Al3": {"Vzz_1e21_V_per_m2": -2.57, "asymmetry": 0.24, "Vzz_axis": "along b", "isotope": "27Al", "quadrupole_coupling_size_MHz": 9.12, "highest_NQR_line_MHz": 2.7}, "Al4": {"Vzz_1e21_V_per_m2": -2.67, "asymmetry": 0.03, "Vzz_axis": "along b", "isotope": "27Al", "quadrupole_coupling_size_MHz": 9.48, "highest_NQR_line_MHz": 2.84}, "Al5": {"Vzz_1e21_V_per_m2": -2.72, "asymmetry": 0.07, "Vzz_axis": "at 81° to its shortest bond (to Al)", "isotope": "27Al", "quadrupole_coupling_size_MHz": 9.65, "highest_NQR_line_MHz": 2.89}}}, "structure": {"cell": {"a": 16.717, "b": 16.926, "c": 2.793}, "sites": [["Ti", "2a", 0, 0, 0], ["Ti", "8p", 0.085, 0.3811, 0], ["Ti", "8p", 0.2473, 0.124, 0], ["Nb", "8p", 0.0846, 0.1361, 0], ["Al", "2c", 0.5, 0, 0.5], ["Al", "4h", 0.1521, 0, 0.5], ["Al", "4h", 0.3284, 0, 0.5], ["Al", "4j", 0, 0.2594, 0.5], ["Al", "8q", 0.1678, 0.2554, 0.5]], "relaxed_in": "r²SCAN", "starting_structure": "a calculated one from the Alexandria database"}, "ground_state": {"method": "r²SCAN", "program": "dft", "energy_above_hull_meV_per_atom": 59, "magnetic_order": "ferromagnetic", "kind_of_order_is_decided_in_this_method": false}, "notes_on_the_results": {"notes": ["By Löwdin's projections, Al3's p orbital along the axis of Vzz holds 1.00 electrons, and the two across it 0.77 each on average; Al4's p orbital along the axis of Vzz holds 0.96 electrons, and the two across it 0.73 each on average; Al5's p orbital along the axis of Vzz holds 0.97 electrons, and the two across it 0.74 each on average. These counts move charge from anions to cations, so they compare only between sites with like neighbours, and to about 0.03 electron. In our tests such counts followed large changes of a gradient, but not always those of about 10%.", "At Ti1, Ti2, Ti3 and Nb, a coarser mesh of k-points may change the gradient by up to a quarter, or by 0.04 × 10²¹ V/m² where it is small.", "Where the asymmetry is near 1, Vzz's sign and axis say little.", "The remaining notes are on the crystal's structure and ground state.", "The magnetic order is undecided, since the lowest states are too close to rank with confidence."]}, "run_times": {"this_property": ["r²SCAN single point with electric field gradients, 2 runs (24 atoms, spin-polarised): 4.7 min (504 k-points) and 19 min (216 k-points) on 16 vCPUs (Intel Xeon).", "r²SCAN single point (24 atoms, 312 k-points, spin-polarised): 2.2 min on 16 vCPUs (Intel Xeon).", "Together these used 6.9 vCPU-hours."]}}